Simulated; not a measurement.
{"formula": "RbCaMn2Cl8", "space_group": "P-3", "property": "magnetic ground state among collinear orders", "method": {"name": "r²SCAN+U+rVV10 (U = 1.7 eV on Mn)", "program": "dft", "known_error": "On oxides and halides with a U in our tests, it told rightly whether a magnet has a net moment or is an antiferromagnet in 158 of 184, missed measured ordered moments by 0.3 μB on average, and gave an order to 10 of 11 that really have none. Its competing phases and elements may have used any of our builds. Put on one zero, their energies agreed within 0.13 meV per atom in nine of ten, but about one magnetic run in fifty ended in another state."}, "notes": ["The moments are spins alone, and a site's is that within a sphere whose radius is about 0.4 of its atom's shortest bond.", "A label such as Cl1 counts that element's sites, in the structure's order.", "The polarisation is averaged over about 0.1 eV."], "caution": "Some of these results are doubtful; see the notes after them.", "structure": {"cell": {"a": 6.494, "c": 9.031}, "sites": [["Rb", "1a", 0, 0, 0], ["Ca", "1b", 0, 0, 0.5], ["Mn", "2d", "1/3", "2/3", 0.2541], ["Cl", "2d", "1/3", "2/3", 0.0048], ["Cl", "6g", -0.0167, 0.3232, 0.3179]], "relaxed_in": "r²SCAN+U+rVV10 (U = 1.7 eV on Mn)", "starting_structure": "a calculated one from the Alexandria database"}, "values": {"magnetic_order": "ferromagnetic", "kind_of_order_is_decided_in_this_method": false, "net_moment_μB_per_formula_unit": 9.0, "magnetisation_T": 0.32, "site_moments_μB": {"Mn": 4.04, "Cl1": -0.05}, "spin_polarisation_at_fermi_level_percent": 100, "whole_band_gap_of_the_insulating_spin_eV": 5.08, "list_of_orders": [{"order": "parallel spins", "energy_meV_per_magnetic_atom": 0}, {"order": "spins opposed in all of the Mn–Mn pairs at 5.81 Å and none at 5.93 Å", "energy_meV_per_magnetic_atom": 3.1}, {"order": "spins opposed in 2/3 of the Mn–Mn pairs at 5.81 Å and 1/3 at 5.93 Å", "energy_meV_per_magnetic_atom": 7.3}, {"order": "spins opposed in 1/3 of the Mn–Mn pairs at 5.81 Å and 1/3 at 5.93 Å", "energy_meV_per_magnetic_atom": 9.3}]}, "ground_state": {"method": "r²SCAN+U+rVV10", "program": "dft", "energy_above_hull_meV_per_atom": 128}, "notes_on_the_results": {"notes": ["By their coarse meshes of k-points, the list's energies can be several meV off.", "The search of magnetic orders also led to another form, with space group P-1 and 26.70 Å³ per atom, which is 35 meV per atom lower, and which the energy above the hull doesn't count. That form is ferromagnetic, with moments of up to 4.36 μB within atomic spheres.", "The magnetic order is undecided, since the lowest states are too close to rank with confidence. One of them has opposed spins and no net moment, and the values are for another.", "This is the lowest state, but for one that is told of below, found from 11 collinear starts. The list's distances and energies, per Mn, are from rougher runs with fewer k-points, on the structure relaxed from parallel spins. With the two compared states relaxed and with the full k-points, the best other state (spins opposed in half of the pairs at 5.81 Å and half at 5.93 Å) lies 0.6 meV per Mn higher. The list leaves out further states, from +11.1 up.", "The best other state, which lay at +11.1 meV per Mn in the rougher runs, has relaxed into a structure that differs from the ground state's by a strain of up to 2.7% and shifts of up to 0.09 Å. A start with parallel spins that is relaxed from there ends in another form, 35 meV per atom below the one whose results are given here. So the difference between the orders holds a change of structure, and isn't only a coupling of the spins.", "The Mn ions lie on a symmetry axis and, by a rough count from the net moment, may have their d level partly filled. Uniform strains that split it led to no clearly lower state, but no run started from a Jahn–Teller distortion that alternates from ion to ion. So r²SCAN+U+rVV10 could have missed a gap that needs such a distortion, or an order of the orbitals or charges.", "The electrons with a U may settle in several states, and this is the lowest that a search found in this cell.", "The ground state's Fermi level lies about 0.2 eV below a gap of about 4.0 eV, with 1 hole between them for every 12 atoms. It is a half-metal, with its gap in the minority spin.", "The crystal comes out as a metal with its U, which suits insulators: a U favours moments, and an order of charges or orbitals that would open a gap can be missed."]}}